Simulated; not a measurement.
{"formula": "BaMg2Au", "space_group": "Cmcm", "property": "Bader charges", "method": {"name": "r²SCAN, with Bader's analysis of the density", "program": "our DFT code", "known_error": "In our tests on over 100 crystals, our DFT code's and VASP's mean charges of an element differed by 0.01 e in the median, and by about 0.3 e at most, in perchlorates, where our DFT code's match a calculation with all the electrons."}, "notes": ["A Bader charge is not an oxidation state: in a salt it's usually smaller, and in an alloy it also counts how the atoms share the space.", "Our own script averages the atoms' charges, and gives any maximum of the density on a bond between two like atoms of a non-metal or metalloid to those atoms.", "Electrons between the atoms, as in an electride, count as an atom's unless the density has a maximum there.", "The values leave out spin–orbit coupling."], "structure": {"cell": {"a": 4.515, "b": 11.964, "c": 8.431}, "sites": [["Ba", "4c", 0, 0.0481, 0.25], ["Mg", "8f", 0, 0.3264, 0.0611], ["Au", "4c", 0, 0.7716, 0.25]], "relaxed_in": "r²SCAN", "starting_structure": "a calculated one from the Open Quantum Materials Database"}, "values": {"mean_charges_e": {"Ba": 1.09, "Mg": 0.95, "Au": -2.99}, "mean_basin_volumes_Å3": {"Ba": 31.8, "Mg": 16.3, "Au": 49.5}}, "ground_state": {"method": "r²SCAN", "program": "our DFT code", "energy_above_hull_meV_per_atom": 0, "magnetic_order": "none"}, "run_times": {"this_property": ["Our DFT code, r²SCAN single point with Bader charges (8 atoms, 432 k-points): 31 s on 4 vCPUs (AMD EPYC)."]}}